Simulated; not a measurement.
{"formula": "CuC10N2H8Cl4", "space_group": "P-1", "property": "magnetic ground state among collinear orders", "method": {"name": "r²SCAN+rVV10", "program": "dft", "known_error": "On insulators without a U in our tests, it told rightly whether a magnet has a net moment or is an antiferromagnet in 124 of 135, missed measured ordered moments by 0.4 μB on average, and gave an order to 9 of 22 that really have none. Its competing phases and elements may have used any of our builds. Put on one zero, their energies agreed within 0.13 meV per atom in nine of ten, but about one magnetic run in fifty ended in another state."}, "notes": ["The moments are spins alone, and a site's is that within a sphere whose radius is about 0.4 of its atom's shortest bond.", "A label such as Cl2 counts that element's sites, in the structure's order.", "r²SCAN binds monovalent Cu in halides too weakly against divalent Cu and the metal, by 0.3 to 0.5 eV for each Cu atom in our tests against measurement. So it makes the real CuCl, CuBr and CuI unstable, and halides with less Cu too stable.", "Without a U, the gap in r²SCAN+rVV10 of a compound with moments on an open d shell can be several times too narrow."], "caution": "Some of these results are doubtful; see the notes after them.", "structure": {"cell": {"a": 3.723, "b": 7.632, "c": 11.417, "alpha": 72.32, "beta": 90.36, "gamma": 86.35}, "sites": [["N", "2i", 0.0177, 0.9039, 0.8555], ["H", "2i", 0.022, 0.4975, 0.2069], ["H", "2i", 0.1374, 0.3506, 0.0426], ["H", "2i", 0.1608, 0.1521, 0.7388], ["H", "2i", 0.2971, 0.0292, 0.5651], ["Cu", "1a", 0, 0, 0], ["C", "2i", 0.0266, 0.6461, 0.7775], ["C", "2i", 0.0376, 0.273, 0.1307], ["C", "2i", 0.1268, 0.0092, 0.7469], ["C", "2i", 0.1578, 0.7544, 0.6678], ["C", "2i", 0.2027, 0.9396, 0.6503], ["Cl", "2i", 0.2682, 0.6575, 0.5531], ["Cl", "2i", 0.4133, 0.7661, 0.1023]], "relaxed_in": "r²SCAN+rVV10", "starting_structure": "a measured one from the Crystallography Open Database"}, "values": {"magnetic_order": "antiferromagnetic", "kind_of_order_is_decided_in_this_method": true, "net_moment_μB_per_formula_unit": 0.0, "site_moments_μB": {"N": [0.05, -0.05], "Cu": [0.61, -0.61], "Cl2": [0.09, -0.09]}, "list_of_orders": [{"order": "the ground state's order (spins opposed in all of the Cu–Cu pairs at 3.72 Å, none at 7.63 Å and none at 11.42 Å)", "energy_meV_per_magnetic_atom": -4.2}, {"order": "spins opposed in all of the Cu–Cu pairs at 3.72 Å, none at 7.63 Å and all at 11.42 Å", "energy_meV_per_magnetic_atom": -4.2}, {"order": "spins opposed in all of the Cu–Cu pairs at 3.72 Å, all at 7.63 Å and all at 11.42 Å", "energy_meV_per_magnetic_atom": -4.0}, {"order": "spins opposed in all of the Cu–Cu pairs at 3.72 Å, all at 7.63 Å and none at 11.42 Å", "energy_meV_per_magnetic_atom": -4.0}, {"order": "parallel spins", "energy_meV_per_magnetic_atom": 0}]}, "ground_state": {"method": "r²SCAN+rVV10", "program": "dft", "energy_above_hull_meV_per_atom": 285}, "notes_on_the_results": {"notes": ["By their coarse meshes of k-points, the list's energies can be several meV off.", "Its volume ends 6% smaller than in the measured structure from which it began. The calculation leaves out thermal and zero-point expansion.", "Spins are opposed in all of the Cu–Cu pairs at 3.72 Å. The spins form alternating (100) layers, 3.7 Å apart.", "This is the lowest state found from 11 collinear starts. The list's distances and energies, per Cu, are from rougher runs with fewer k-points, on the structure relaxed from parallel spins. With the full k-points, and relaxed only where that promised a gain, this state lies 4.2 meV per Cu below parallel spins. Relaxing this order promised next to no gain, so its structure is the one to which the parallel start relaxed. The list leaves out further states, from −2.0 up."]}}